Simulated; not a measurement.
{"formula": "LaNiIrGe2", "space_group": "I-4m2", "property": "electric field gradients and quadrupole couplings", "method": {"name": "r²SCAN", "program": "our DFT code", "known_error": "These runs use our DFT code's usual PAW data, as the ground state did."}, "notes": ["The gradients are for atoms at rest. Vzz is the tensor's principal value of largest size. A coupling is the size of eQVzz/h, for the isotope's tabulated quadrupole moment Q (Stone, IAEA, INDC(NDS)-0833, 2021).", "Spin–orbit coupling is left out, which can move the gradients at and beside Ir. In our tests it moved some heavy elements' by next to nothing, and Bi's in Bi₂Se₃ by over half.", "The gradients are those of the magnetic state, whose order, uneven filling of the orbitals or slight distortion can give a site a gradient or an asymmetry that the structure's symmetry forbids. Where it makes a site's atoms differ, the largest is given. An NQR line leaves out the hyperfine field of that order, which would split it.", "The remaining notes are on the crystal's structure and ground state.", "r²SCAN can give a metal moments that are too large, or that the real one lacks, and can choose the wrong order."], "caution": "Some of these results are doubtful; see the notes after them.", "values": {"sites": {"La": {"Vzz_1e21_V_per_m2": -4.99, "asymmetry": 0.0, "isotope": "139La", "quadrupole_coupling_size_MHz": 24.9, "highest_NQR_line_MHz": 5.33}, "Ni": {"Vzz_1e21_V_per_m2": -4.11, "asymmetry": 0.0, "isotope": "61Ni", "quadrupole_coupling_size_MHz": 16.1, "highest_NQR_line_MHz": 8.04}, "Ir": {"Vzz_1e21_V_per_m2": -13.7, "asymmetry": 0.0, "Vzz_axis": "along c", "isotope": "191Ir", "quadrupole_coupling_size_MHz": 270, "highest_NQR_line_MHz": 135}, "Ge": {"Vzz_1e21_V_per_m2": 7.36, "asymmetry": 0.81, "isotope": "73Ge", "quadrupole_coupling_size_MHz": 34.9, "highest_NQR_line_MHz": 5.49}}}, "structure": {"cell": {"a": 4.155, "c": 10.544}, "sites": [["La", "2a", 0, 0, 0], ["Ni", "2c", 0, 0.5, 0.25], ["Ir", "2d", 0, 0.5, 0.75], ["Ge", "4e", 0, 0, 0.3714]], "relaxed_in": "r²SCAN", "starting_structure": "a calculated one from the Alexandria database"}, "ground_state": {"method": "r²SCAN", "program": "our DFT code", "energy_above_hull_meV_per_atom": 83, "magnetic_order": "ferromagnetic"}, "notes_on_the_results": {"notes": ["By Löwdin's projections in our DFT code, Ir's d orbitals hold 8.09 electrons, and dxy + dx²−y² − (dxz + dyz)/2 − dz² is −0.11, with z along the axis of Vzz. These counts move charge from anions to cations, so they compare only between sites with like neighbours, and to about 0.03 electron. A positive imbalance makes Vzz more positive, but uneven p orbitals, which aren't counted, often outweigh it.", "The gradient at Ir is less sure than the known error says.", "The gradient at Ni is less sure than the known error says. In our repeats of gradients over 0.3 × 10²¹ V/m² that passed our other checks, our DFT code's and VASP's sizes differed by over a quarter at 17 of 48 sites of Ni, against 4% of the sites of most other elements.", "At La, Ni and Ge, a coarser mesh of k-points may change the gradient by up to a quarter, or by 0.04 × 10²¹ V/m² where it is small.", "Where the asymmetry is near 1, Vzz's sign and axis say little.", "The remaining notes are on the crystal's structure and ground state.", "The crystal lies 83 meV per atom above another structure of this formula, one built by analogy with a form of CeNiIrGe₂, in space group P4/nmm."]}, "run_times": {"this_property": ["Our DFT code, r²SCAN single point with electric field gradients (5 atoms, 4,608 k-points, spin-polarised): 6.6 min on 4 vCPUs (Intel Xeon).", "Our DFT code, r²SCAN single point with electric field gradients on a coarser k-mesh as a check (5 atoms, 2,025 k-points, spin-polarised): 4.3 min on 4 vCPUs (Intel Xeon).", "Our DFT code, r²SCAN single point (5 atoms, 972 k-points, spin-polarised): 1.8 min on 4 vCPUs (Intel Xeon).", "Together these used 51 vCPU-minutes."]}}